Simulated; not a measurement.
{"formula": "Sr2Nb2O7", "space_group": "C2/m", "property": "Seebeck coefficient against doping and temperature", "of": {"carriers": "electrons"}, "method": {"name": "Boltzmann equation at a constant relaxation time, on HSE06's bands with spin–orbit coupling, as our own script fitted them to its levels and r²SCAN's", "program": "The DFT code and BoltzTraP2 26.3.1", "known_error": "In our only tests with gaps over 1 eV in r²SCAN, on three oxides and TiCoSb, whose gaps reach 2.2 eV, it fell short of all 14 measured coefficients, typically by a third."}, "notes": ["BoltzTraP2 interpolated the bands from 234 k-points that symmetry leaves distinct, and misses further points near the edges by about 1 meV.", "Each mass is that of one parabolic band with as many electrons and the same conductivity or Seebeck coefficient.", "While one sign of carrier conducts, the coefficient depends on how the relaxation time changes with energy, and not on its length. The second set of values has scattering in proportion to the density of states, which in doped crystals missed measurements by more, nearly always falling short, and sometimes had the wrong sign.", "The highest power factor is sought among the dopings of 10¹⁷ to 10²¹ per cm³ that give the coefficient the carriers' own sign, and leave the Fermi level within 0.5 eV of the gap.", "Doping only moves the Fermi level in the static crystal's bands, which is crude at 10²¹ per cm³. Phonon drag and polarons are left out, and whether the crystal can be so doped or so heated isn't calculated.", "The remaining notes are on the crystal's structure and ground state.", "In a wide-gap oxide of Ti, V, Nb, Ta, Mo or W, the gap in r²SCAN is typically 0 to 15% below the measured edge of absorption, by our tests."], "caution": "Some of these results are doubtful; see the notes after them.", "structure": {"cell": {"a": 6.992, "b": 10.256, "c": 5.599, "beta": 102.14}, "sites": [["Sr", "4g", 0, 0.3119, 0], ["Nb", "4i", 0.2475, 0, 0.3981], ["O", "2c", 0, 0, 0.5], ["O", "4i", 0.4282, 0, 0.7006], ["O", "8j", 0.2292, 0.1498, 0.2164]], "relaxed_in": "r²SCAN", "starting_structure": "a calculated one from the Alexandria database"}, "values": {"net_doping_per_cm3": [1e+18, 1e+19, 1e+20, 1e+21], "seebeck_coefficient_microvolt_per_K": {"300 K": [-735, -537, -338, -135], "600 K": [-766, -568, -369, -164], "900 K": [-785, -586, -388, -185]}, "seebeck_coefficient_with_scattering_by_density_of_states_microvolt_per_K": {"300 K": [-734, -536, -339, -145], "600 K": [-767, -568, -369, -164], "900 K": [-783, -585, -386, -182]}, "seebeck_coefficient_by_axis_microvolt_per_K": {"best conducting": {"300 K": [-737, -539, -340, -136], "600 K": [-765, -566, -367, -161], "900 K": [-781, -582, -383, -179]}, "second": {"300 K": [-681, -483, -284, -86], "600 K": [-775, -577, -380, -238], "900 K": [-860, -662, -464, -266]}, "third": {"300 K": [-723, -524, -326, -136], "600 K": [-822, -624, -427, -201], "900 K": [-856, -658, -461, -275]}}, "conductivity_over_relaxation_time_1e18_per_ohm_m_s": {"300 K": [0.011, 0.11, 1.1, 9.8], "600 K": [0.0081, 0.081, 0.81, 7.4], "900 K": [0.0061, 0.061, 0.6, 5.4]}, "conductivity_over_relaxation_time_by_axis_1e18_per_ohm_m_s": {"best conducting": {"300 K": [0.03, 0.3, 3.0, 28], "600 K": [0.023, 0.23, 2.3, 21], "900 K": [0.017, 0.17, 1.7, 15]}, "second": {"300 K": [0.00093, 0.0092, 0.089, 0.6], "600 K": [0.00055, 0.0055, 0.054, 0.49], "900 K": [0.00052, 0.0052, 0.052, 0.52]}, "third": {"300 K": [0.00056, 0.0056, 0.055, 0.46], "600 K": [0.0005, 0.005, 0.05, 0.46], "900 K": [0.0005, 0.005, 0.05, 0.48]}}, "fermi_level_above_the_conduction_band_bottom_eV": {"300 K": [-0.17, -0.11, -0.05, 0.03], "600 K": [-0.38, -0.26, -0.14, -0.01], "900 K": [-0.61, -0.43, -0.25, -0.06]}, "conductivity_mass_in_electron_masses": {"300 K": [2.6, 2.6, 2.7, 2.9], "600 K": [3.5, 3.5, 3.5, 3.8], "900 K": [4.6, 4.7, 4.7, 5.2]}, "seebeck_mass_in_electron_masses": {"300 K": [6.5, 6.5, 6.4, 5.3], "600 K": [4.1, 4.1, 4.1, 3.5], "900 K": [3.2, 3.2, 3.1, 2.8]}, "highest_power_factor_over_relaxation_time_1e10_W_per_m_K2_s": {"300 K": 20, "600 K": 21, "900 K": 19}, "doping_at_that_power_factor_per_cm3": {"300 K": 6e+20, "600 K": 7e+20, "900 K": 9e+20}, "seebeck_coefficient_at_that_power_factor_microvolt_per_K": {"300 K": -187, "600 K": -196, "900 K": -199}, "gap_of_these_bands_eV": 5.6}, "ground_state": {"method": "r²SCAN", "program": "dft", "energy_above_hull_meV_per_atom": 75, "magnetic_order": "none"}, "notes_on_the_results": {"notes": ["The bands are r²SCAN's, corrected by a fit to HSE06's own levels at 58 k-points. Near the edges the fit misses a point that is left out of it by about 6 meV, on average.", "The bands have a gap of 5.60 eV, against a gap of 4.54 eV in r²SCAN with spin–orbit coupling.", "Within 0.3 eV of their bottom, the conduction bands have minima at the zone-boundary point k = (0.5, 0.5, −0.5) (one valley) and at a point near k = (0.42, 0, −0.17) (2 valleys, 0.22 eV higher). Here k is in the reciprocal axes of the conventional cell. Valleys with a barrier of under 15 meV between them count as one.", "The values without an axis are for grains of all orientations side by side. In so low a symmetry the axes are the conductivity's principal ones, which are found anew at each doping and temperature. It can conduct under 5% as well along the second and along the third as it does at best, so the coefficient there is of little use.", "The remaining notes are on the crystal's structure and ground state.", "The crystal lies 75 meV per atom above another structure of this formula, a measured one (COD 2106522) in space group Cmc2_1."]}, "run_times": {"this_property": ["r²SCAN+SOC single point with band energies, 5 runs (11 atoms, 48 k-points): from 8 s (bands at 10 k-points) to 45 s (bands at 106 k-points) on 16 vCPUs (Intel Xeon), summing to 2.1 min.", "Gaussian-process model of a hybrid's correction to the bands, 4 runs: 2 to 3 s each on 4 vCPUs (AMD EPYC), summing to 9 s.", "HSE06+SOC single point with band energies, 3 runs (11 atoms, 3×3×3 k-mesh, light settings): from 64 s (bands at 18 k-points) to 95 s (bands at 15 k-points) on 16 vCPUs (Intel Xeon), summing to 4.2 min.", "BoltzTraP2, band interpolation and Boltzmann transport (11 atoms, 13 bands, 234 irreducible k-points): 5 s on 4 vCPUs (AMD EPYC).", "BoltzTraP2, band interpolation and search for valleys (11 atoms, 13 bands, 234 irreducible k-points): 2 s on 4 vCPUs (AMD EPYC).", "Together these used 1.7 vCPU-hours."]}}